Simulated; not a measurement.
{"formula": "Pd6Ge2S", "space_group": "P-62m", "property": "Bader charges", "method": {"name": "r²SCAN, with Bader's analysis of the density", "program": "our DFT code", "known_error": "In our tests on over 100 crystals, our DFT code's and VASP's mean charges of an element differed by 0.01 e in the median, and by about 0.3 e at most, in perchlorates, where our DFT code's match a calculation with all the electrons."}, "notes": ["A Bader charge is not an oxidation state: in a salt it's usually smaller, and in an alloy it also counts how the atoms share the space.", "Our own script averages the atoms' charges, and gives any maximum of the density on a bond between two like atoms of a non-metal or metalloid to those atoms.", "Electrons between the atoms, as in an electride, count as an atom's unless the density has a maximum there."], "structure": {"cell": {"a": 6.857, "c": 3.309}, "sites": [["Pd", "3f", 0.2833, 0, 0], ["Pd", "3g", 0.6163, 0, 0.5], ["Ge", "2c", "1/3", "2/3", 0], ["S", "1b", 0, 0, 0.5]], "relaxed_in": "r²SCAN", "starting_structure": "a calculated one from the Alexandria database"}, "values": {"mean_charges_e": {"Pd": -0.07, "Ge": 0.47, "S": -0.5}, "mean_basin_volumes_Å3": {"Pd": 15.6, "Ge": 13.2, "S": 14.5}}, "ground_state": {"method": "r²SCAN", "program": "our DFT code", "energy_above_hull_meV_per_atom": 95, "magnetic_order": "none"}, "run_times": {"this_property": ["Our DFT code, r²SCAN single point with Bader charges (9 atoms, 735 k-points): 23 s on 4 vCPUs (AMD EPYC)."]}}